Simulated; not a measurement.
{"formula": "Y6Se2S3", "space_group": "R-3m", "property": "band gap", "method": {"name": "HSE06, without phonons or spin–orbit coupling", "program": "dft", "known_error": "In our tests HSE06 left no gap in two magnets that are measured to have one of about 1 eV or more."}, "notes": ["The calculation keeps the crystal's symmetry, so it could miss a gap that needs orbitals or charges to order, or atoms to pair.", "The remaining notes are on the crystal's structure and ground state.", "r²SCAN can give a metal moments that are too large, or that the real one lacks, and can choose the wrong order."], "caution": "Some of these results are doubtful; see the notes after them.", "values": {"band_gap_eV": 0.0, "sizes_of_the_largest_moments_within_atomic_spheres_μB": {"Y": 0.13}}, "structure": {"cell": {"a": 3.916, "c": 58.551}, "sites": [["Y", "6c", 0, 0, 0.0812], ["Y", "6c", 0, 0, 0.1906], ["Y", "6c", 0, 0, 0.3609], ["Se", "6c", 0, 0, 0.4447], ["S", "3a", 0, 0, 0], ["S", "6c", 0, 0, 0.2788]], "relaxed_in": "r²SCAN", "starting_structure": "a calculated one from the Alexandria database"}, "ground_state": {"method": "r²SCAN", "program": "dft", "energy_above_hull_meV_per_atom": 11, "band_gap_eV": 0.0, "magnetic_order": "ferromagnetic", "kind_of_order_is_decided_in_this_method": false}, "notes_on_the_results": {"notes": ["Neither spin has a gap at the Fermi level in HSE06.", "HSE06's run for the gap ends with other moments than the ground state's: the net moment per formula unit goes from 1.05 to 0.66 μB.", "The remaining notes are on the crystal's structure and ground state.", "The magnetic order is undecided, since the lowest states are too close to rank with confidence."]}, "run_times": {"this_property": ["HSE06 single point with band energies (11 atoms, 64 k-points, bands at 12 k-points, spin-polarised): 7.9 min on 16 vCPUs (AMD EPYC)."]}}